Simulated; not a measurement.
{"material": "amorphous Hf₈₁Al₁₉ oxide", "nominal_atomic_percent": {"Al": 6.54, "Hf": 27.88, "O": 65.58}, "how_its_cells_were_made": "The learned potential PET-MAD-S 1.6 cooled 6 melts of about 99 atoms (starting temperature 4300 to 4500 K) at 96 to 290 K/ps, with its pressure corrected to DFT's, to 45% of their starting temperature, and then to 300 K in a few ps. VASP, in r²SCAN+rVV10 without spin, then relaxed each glass's atoms and volume at 0 K. Springs kept the hot anions from pairing. So fast a quench leaves more disorder than a real glass has, and the composition may really crystallise or unmix.", "cell": "Number 1 of 6. One cell's values scatter about the glass's.", "atoms_in_the_cell": {"Al": 6, "Hf": 28, "O": 65}, "structure": {"method": "A learned potential's quench, last relaxed in r²SCAN+rVV10 by our DFT code.", "cubic_cell_side_angstrom": 10.497, "positions_angstrom": {"Al": [[4.4, 0.31, 1.01], [7.32, 9.13, 0.44], [4.91, 6.19, 5.82], [1.86, 1.51, 2.89], [7.9, 9.48, 7.05], [2.03, 1.05, 5.95]], "Hf": [[6.04, 3.62, 6.1], [4.5, 0.93, 4.0], [6.58, 8.51, 3.87], [3.33, 3.54, 8.03], [0.88, 4.1, 6.07], [8.74, 4.16, 7.54], [2.32, 4.55, 2.6], [0.84, 8.96, 7.8], [4.58, 9.01, 6.43], [5.87, 1.11, 8.97], [9.17, 7.31, 2.34], [4.66, 3.2, 0.79], [3.53, 8.59, 9.34], [0.01, 9.57, 4.38], [1.43, 5.58, 9.48], [5.49, 6.01, 9.2], [1.7, 6.98, 4.74], [3.5, 8.42, 2.68], [9.53, 1.18, 8.11], [8.77, 6.6, 5.47], [7.37, 1.4, 1.74], [9.27, 3.71, 3.0], [0.8, 2.67, 0.5], [6.08, 5.41, 2.74], [7.65, 1.07, 5.02], [8.92, 7.09, 9.09], [10.48, 9.9, 0.42], [8.01, 4.18, 0.11]], "O": [[4.97, 7.56, 8.06], [4.86, 5.03, 7.22], [0.12, 1.21, 9.74], [1.95, 4.93, 4.59], [8.43, 2.78, 8.98], [2.71, 2.76, 1.39], [8.52, 10.48, 0.75], [4.84, 10.03, 8.34], [0.4, 8.19, 5.91], [9.58, 7.86, 0.38], [9.22, 2.78, 1.03], [3.52, 7.2, 5.59], [4.39, 4.3, 9.62], [8.95, 5.35, 1.66], [2.35, 2.69, 6.49], [2.09, 5.09, 7.5], [5.89, 2.14, 4.79], [1.8, 3.44, 9.36], [7.38, 5.34, 8.81], [1.9, 8.83, 3.97], [1.25, 4.93, 0.9], [7.42, 8.28, 1.98], [9.09, 0.04, 6.1], [0.9, 0.86, 1.54], [2.45, 6.67, 2.79], [6.56, 2.56, 0.07], [3.24, 0.13, 2.45], [6.12, 10.45, 0.4], [7.17, 3.59, 2.43], [7.11, 7.83, 9.77], [6.04, 7.52, 5.61], [4.29, 4.56, 2.24], [10.28, 6.6, 3.95], [6.77, 0.08, 3.35], [4.06, 9.02, 0.78], [8.61, 8.55, 4.43], [3.61, 0.3, 5.81], [0.93, 0.39, 7.17], [1.66, 9.28, 9.81], [0.72, 3.13, 2.74], [5.15, 2.48, 7.62], [3.19, 6.66, 9.79], [6.23, 5.3, 0.63], [7.76, 2.56, 6.44], [6.55, 9.93, 5.92], [4.13, 1.46, 10.15], [7.48, 5.11, 6.21], [7.62, 6.37, 3.72], [8.38, 7.79, 7.18], [5.19, 7.25, 2.82], [3.09, 2.3, 3.92], [7.56, 0.28, 8.24], [5.32, 4.91, 4.65], [4.65, 9.29, 4.15], [9.68, 4.08, 4.85], [10.28, 2.85, 7.2], [9.63, 9.51, 8.79], [10.04, 5.59, 6.78], [0.47, 7.15, 8.68], [9.69, 5.1, 9.47], [5.24, 1.62, 2.07], [2.77, 8.78, 7.45], [10.3, 9.1, 2.44], [1.02, 0.84, 4.44], [8.69, 1.72, 3.43]]}}, "density": {"method": "The volume that VASP's r²SCAN+rVV10 gave after the learned potential's quench.", "known_error": "It was 4% from the measured density (root mean square) in 45 oxide glasses and dense films.", "g_per_cm3": 8.9}, "thermal_conductivity": {"method": "Calculated by the harmonic theory of Allen and Feldman, in r²SCAN+rVV10 without spin, by our plane-wave PAW DFT code. That relaxed the cell's atoms again at its volume, to 0.003 eV/Å, and found its force constants by perturbation theory, at 500 eV and Γ. They were interpolated to 4×4×4 wavevectors, with the long-ranged forces of the Born charges. A mode's diffusivity sums its couplings to the others by the heat flux, and we gave that sum's delta function a Gaussian's standard deviation of 1.2 meV, which is four spacings of the lower half of the modes. The modes have Bose–Einstein statistics, and the structure is frozen at every temperature. Anharmonicity, the long free paths of sound waves, any electrons' heat and a film's interfaces are left out.", "known_error": "It usually reads low, and it failed its check on films. For about 55 bulk oxide glasses at room temperature, it gave a median 0.8 of the measured value, and 0.65 to 1.1 for eight in ten. About a quarter of those were measured as diffusivities, which we multiplied by our own heat capacities. For 19 oxide and nitride films the median was 0.8 too, but that range was 0.5 to 1.6, and it predicted the changes between one laboratory's films no better than assuming none. In–Zn and In–Ga–Zn oxides read 0.45 to 0.75, and no oxide of Hf or Zr could be checked. Other temperatures are nearly unchecked, and the cold values can be much lower still, as Si₃N₄'s was at 100 K.", "at_300_k_w_per_m_k": 0.896, "along_x_y_and_z_at_300_k_w_per_m_k": [0.861, 0.901, 0.926], "by_temperature_w_per_m_k": {"100 K": 0.413, "150 K": 0.586, "200 K": 0.721, "250 K": 0.822, "300 K": 0.896, "400 K": 0.99, "500 K": 1.04, "600 K": 1.07}}, "dielectric_response": {"method": "Perturbation theory in r²SCAN+rVV10 by our DFT code, on a shifted 2×2×2 mesh, with the ions' part from the harmonic modes at Γ. One soft mode can dominate that part in a cell.", "known_error": "These weren't themselves checked against measurements. In 356 oxide cells both constants were a median 2% above those of a method in VASP, whose static constant erred by about 25% against measured oxides. That one was 1.6 to 1.8 times too high for five of nine films with much La or Zr, and only 0.4 to 0.6 of the four highest measured constants, those of Nb₂O₅, SrTa₂O₆, LaLuO₃ and a bismuth borate.", "electronic_dielectric_constant": 4.29, "static_dielectric_constant": 19.4, "mean_born_charges_e": {"Al": 3.03, "Hf": 5.0, "O": -2.43}}, "notes_on_the_results": {"remarks": ["1 of the 6 melts showed Bragg peaks at first, and ended amorphous only when cooled again, faster."]}, "run_times": ["r²SCAN+rVV10 relaxation, perturbation theory with a field and Allen–Feldman sums in our DFT code (99 atoms): 711 s on 16 vCPUs (AMD EPYC)."]}